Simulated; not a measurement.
{"formula": "BeSnN2", "space_group": "I-42d", "property": "lattice thermal conductivity", "of": {"temperature_K": 600}, "method": {"name": "the phonons' Boltzmann equation with three-phonon, four-phonon and isotope scattering, and wave-like tunnelling between branches, on forces from r²SCAN", "program": "The DFT code, phono3py 4.13 and FourPhonon 1.3, with our own scripts for the force constants", "known_error": "In our test of r²SCAN near 300 K on 44 crystals that are bonded in three dimensions, it lay typically 13% above single crystals' measured values and 50% above polycrystals', and one in ten was off by a factor of 2."}, "notes": ["The conductivity is a mean over directions, for the perfect lattice as it is at 0 K, whether or not that survives to this temperature.", "The force constants were fitted to the forces in 140 randomly displaced supercells, with Born charges found by perturbation theory with r²SCAN.", "The strongest bonds set the cubic forces' share, which says little of a loosely held atom.", "The carriers' medians are weighted by the heat that each mode carries, and that of the free path needn't be the product of the other two. These medians follow whichever modes still carry the heat, so more scattering can raise them.", "Branches are counted from the lowest at each wavevector.", "The phonons' mesh has 1,210 wavevectors, and a listed mode's share of the heat is that of all its equivalent wavevectors together. The modes nearest Γ also stand for the longer waves that the mesh misses, so their shares, and those of the lowest frequencies, depend on the mesh.", "Tunnelling between branches is in the conductivity, and is left out of the shares of the heat and of the medians.", "The crystal is taken as perfectly ordered, and any mixing of its elements on one kind of site, as in a solid solution, would usually lower the conductivity, and greatly if their masses differ widely.", "Wavevectors q are in the reciprocal axes of the conventional cell.", "The values leave out spin–orbit coupling.", "The remaining notes are on the crystal's structure and ground state.", "The gap in r²SCAN is typically 20 to 30% too narrow, by our tests."], "caution": "The crystal's structure or ground state is in some doubt; see the notes after the results.", "values": {"conductivity_W_per_m_K": 11, "conductivity_by_axis_W_per_m_K": {"a": 11, "b": 11, "c": 10}, "isotopically_pure_conductivity_W_per_m_K": 11, "conductivity_in_100_nm_grains_W_per_m_K": 7.0, "frequency_below_which_heat_is_carried_in_100_nm_grains_cm-1": {"50%": 103, "90%": 392}, "percent_of_heat_by_the_lowest_three_branches_in_100_nm_grains": 71, "lattice_thermal_diffusivity_mm2_per_s": 3.2, "isochoric_heat_capacity_MJ_per_m3_K": 3.34, "heat_carriers": {"median_free_path_nm": 39, "median_speed_km_per_s": 3.2, "median_lifetime_ps": 11, "percent_of_heat_capacity_that_carries_half_the_heat": 1.1}, "frequency_below_which_heat_is_carried_cm-1": {"50%": 89, "90%": 199}, "percent_of_heat_by_frequency_cm-1": {"0 to 50": 22, "50 to 100": 37, "100 to 150": 21, "150 to 200": 10, "200 to 250": 1, "250 to 300": 0, "300 to 350": 1, "350 to 400": 2, "400 to 450": 1, "450 to 500": 2, "over 500": 4}, "percent_of_heat_by_branch": {"1": 31, "2": 19, "3": 30, "4": 7, "5": 3, "6": 2, "7 to 24": 9}, "modes_that_carry_the_most_heat": [{"branch": 3, "at": "q = (1/11, 0, 0)", "equivalent_wavevectors": 4, "frequency_cm-1": 45, "speed_km_per_s": 6.4, "lifetime_ps": 59, "percent_of_heat": 6.4}, {"branch": 1, "at": "q = (1/11, 0, 1/5)", "equivalent_wavevectors": 8, "frequency_cm-1": 33, "speed_km_per_s": 3.2, "lifetime_ps": 78, "percent_of_heat": 4.0}, {"branch": 3, "at": "q = (1/11, 0, 1/5)", "equivalent_wavevectors": 8, "frequency_cm-1": 72, "speed_km_per_s": 6.6, "lifetime_ps": 16, "percent_of_heat": 3.3}, {"branch": 3, "at": "q = (1/11, 1/11, 0)", "equivalent_wavevectors": 4, "frequency_cm-1": 70, "speed_km_per_s": 6.8, "lifetime_ps": 25, "percent_of_heat": 2.7}, {"branch": 3, "at": "q = (0, 0, 1/5)", "equivalent_wavevectors": 2, "frequency_cm-1": 49, "speed_km_per_s": 6.4, "lifetime_ps": 42, "percent_of_heat": 2.5}, {"branch": 1, "at": "q = (1/11, 0, 0)", "equivalent_wavevectors": 4, "frequency_cm-1": 30, "speed_km_per_s": 4.3, "lifetime_ps": 39, "percent_of_heat": 2.0}, {"branch": 3, "at": "q = (2/11, 1/11, 0)", "equivalent_wavevectors": 8, "frequency_cm-1": 102, "speed_km_per_s": 5.7, "lifetime_ps": 14, "percent_of_heat": 1.7}, {"branch": 3, "at": "q = (1/11, 1/11, 1/5)", "equivalent_wavevectors": 8, "frequency_cm-1": 91, "speed_km_per_s": 6.6, "lifetime_ps": 8.9, "percent_of_heat": 1.6}], "heat_capacity_weighted_anharmonic_linewidth_percent_of_frequency": 1.4, "cubic_forces_at_classical_thermal_displacements_percent_of_harmonic": 19, "four_phonon_percent_of_heat_carrying_phonons_scattering": 4, "tunnelling_percent_of_conductivity": 4}, "structure": {"cell": {"a": 4.433, "c": 8.963}, "sites": [["Be", "4a", 0, 0, 0], ["Sn", "4b", 0, 0, 0.5], ["N", "8d", 0.1978, 0.25, 0.125]], "relaxed_in": "r²SCAN", "starting_structure": "a calculated one from the Open Quantum Materials Database"}, "ground_state": {"method": "r²SCAN", "program": "dft", "energy_above_hull_meV_per_atom": 85, "magnetic_order": "none"}, "notes_on_the_results": {"notes": ["The conductivity would be 5% higher without four-phonon scattering, and unchanged in the relaxation-time approximation.", "Our own correction for the longest sound waves, which phono3py's mesh samples poorly, gives 11% of the conductivity.", "The grains' walls are taken to scatter every phonon. The conductivity in grains includes 0.39 W/(m K) of tunnelling, which was calculated again with the walls' scattering added to the modes' widths.", "Tunnelling isn't calculated again for the mean values without four-phonon scattering and with one isotope of each element, but is held at 0.39 W/(m K).", "By the fitted force constants, the lowest optical mode at Γ is 176 cm⁻¹, moving the atoms mostly perpendicular to c, with 93% of its kinetic energy on Sn; and the lowest mode of the waves that double the cell, at q = (1/2, 1/2, 0), is 103 cm⁻¹, with 91% of its kinetic energy on Sn. A mode can be low because its atoms are heavy, so these shares needn't show which atom is held most loosely.", "A separate calculation of its harmonic spectrum, by frozen waves, found no imaginary mode at its own wavevectors.", "The remaining notes are on the crystal's structure and ground state.", "Another structure of this formula, one built by analogy with a form of BeSiN₂, in space group Pna2_1, lies 28 meV per atom below the crystal."]}, "run_times": {"this_property": ["Drawing of randomly displaced supercells: 2 s on 4 vCPUs (AMD EPYC).", "r²SCAN single point, 138 runs: from 7 s (24 atoms, 16 k-points) to 22 s (40 atoms, 16 k-points) on 4 vCPUs, summing to 31 min.", "r²SCAN single point, 6 runs: from 8 s (24 atoms, 75 k-points) to 19 s (40 atoms, 60 k-points) on 16 vCPUs (AMD EPYC), summing to 67 s.", "r²SCAN DFPT permittivity and Born charges with their ground state (8 atoms, 200 k-points, further k-points of its own for the field's response): 25 s on 4 vCPUs (AMD EPYC).", "phono3py and FourPhonon, phonon Boltzmann transport with three-phonon scattering and randomly sampled four-phonon processes, after a fit of force constants to given forces (8 atoms, 1,210 three-phonon q-points): 3.0 min on 16 vCPUs (AMD EPYC).", "Together these used 3.2 vCPU-hours."]}}